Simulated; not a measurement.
{"formula": "Ni2Se", "space_group": "Cmcm", "property": "relaxed structure and formation energy", "method": {"name": "r²SCAN+rVV10", "program": "dft", "known_error": "On layered crystals in our tests, it missed measured formation enthalpies by 0.08 eV per atom and volumes by 1.9% on average. Its competing phases and elements may have used one too. Put on one zero, their energies agreed within 0.13 meV per atom in nine of ten, but about one magnetic run in fifty ended in another state."}, "notes": ["A learned potential took the relaxation's first steps, and DFT finished it. No distortion of lower symmetry was looked for, except any that an order of spins or orbitals brings, so the crystal may be unstable against one.", "The hull is built from a list of measured and predicted phases of these elements, in the same method. Most of those were relaxed by a learned potential and then loosely by DFT, which in a few left the potential's cell as it was.", "In our tests the cohesive energies of 22 transition metals missed by 0.4 eV per atom on average, and a compound carries its elements' errors in proportion.", "The states at the Fermi level are averaged over about 0.1 eV.", "A label such as Ni1 counts that element's sites, in the structure's order.", "The formation energy is relative to ferromagnetic fcc Ni and trigonal Se.", "Our list of phases has no other structure of this formula, so none was compared.", "r²SCAN+rVV10 can give a metal moments that are too large, or that the real one lacks, and can choose the wrong order."], "caution": "Some of these results are doubtful; see the notes after them.", "structure": {"cell": {"a": 3.545, "b": 14.525, "c": 3.575}, "sites": [["Ni", "4c", 0, 0.0591, 0.25], ["Ni", "4c", 0, 0.4403, 0.25], ["Se", "4c", 0, 0.8396, 0.25]], "relaxed_in": "r²SCAN+rVV10", "before_relaxation": {"source": "a calculated one from the Alexandria database", "space_group": "Cmcm", "cell": {"a": 3.591, "b": 14.924, "c": 3.645}, "sites": [["Ni", "4c", 0, 0.0591, 0.25], ["Ni", "4c", 0, 0.4402, 0.25], ["Se", "4c", 0, 0.8436, 0.25]]}}, "values": {"formation_energy_eV_per_atom": -0.182, "energy_above_hull_meV_per_atom": 64, "cohesive_energy_eV_per_atom": 4.36, "band_gap_eV": 0.0, "states_at_fermi_level_per_eV_per_atom": 0.68, "unenhanced_sommerfeld_coefficient_mJ_per_K2_per_mol_of_atoms": 1.6, "density_g_per_cm3": 7.08, "volume_Å3_per_atom": 15.34, "magnetic_order": "antiferromagnetic", "kind_of_order_is_decided_in_this_method": false, "net_moment_μB_per_formula_unit": 0.0, "dimensions_of_bonding": 2, "is_polar": false, "nearest_neighbours_Å": {"Ni–Se": 2.3}, "neighbours": {"Ni1": "2 Se at 2.31 Å and 8 Ni (2 at 2.47, 2 at 2.48 and 4 at 2.52 Å)", "Ni2": "2 Se at 2.30 Å and 8 Ni (2 at 2.47, 2 at 2.49 and 4 at 2.52 Å)", "Se": "4 Ni (2 at 2.30 and 2 at 2.31 Å)"}, "lowest_mixture_of_other_formulas": [{"formula": "Ni3Se2", "space_group": "R32", "share_of_atoms": 0.833, "formation_energy_eV_per_atom": -0.295, "structure_is_from": "the Materials Project"}, {"formula": "Ni", "share_of_atoms": 0.167}], "energy_above_that_mixture_meV_per_atom": 64}, "notes_on_the_results": {"notes": ["The strongest bonds, judged by their lengths, form layers, and the shortest contact between those is Se–Se at 3.62 Å.", "The relaxed crystal is itself among the listed phases, one from Alexandria.", "The magnetic order is undecided, since the lowest states are too close to rank with confidence."]}, "run_times": {"relaxation_and_ground_state": ["The learned potential PET-OMat, first guess at the structure, which DFT may not use (6 atoms): 8 s on 4 vCPUs (Intel Xeon).", "r²SCAN+rVV10 single point, 6 runs (6 atoms): from 7 s (360 k-points, light settings) to 22 s (360 k-points, spin-polarised, light settings) on 4 vCPUs (AMD EPYC), summing to 84 s.", "r²SCAN+rVV10 single point, 15 runs (spin-polarised, light settings): from 9 s (12 atoms, 180 k-points) to 29 s (24 atoms, 96 k-points) on 16 vCPUs (AMD EPYC), summing to 3.4 min.", "r²SCAN+rVV10 relaxation, 6 runs (spin-polarised): from 19 s (6 atoms, 540 k-points, 6 steps) to 62 s (6 atoms, 1,188 k-points, 5 steps) on 16 vCPUs (AMD EPYC), summing to 2.9 min.", "r²SCAN+rVV10 single point, 3 runs (6 atoms, 360 k-points, spin-polarised, light settings): 75 s to 2.6 min each on 4 vCPUs (AMD EPYC), summing to 5.5 min.", "r²SCAN+rVV10 single point (12 atoms, 180 k-points, spin-polarised, light settings): 95 s on 16 vCPUs (AMD EPYC).", "r²SCAN+rVV10 single point with band energies (12 atoms, 594 k-points, bands at 240 k-points, spin-polarised): 38 s on 16 vCPUs (AMD EPYC).", "Together these used 2.7 vCPU-hours."]}}